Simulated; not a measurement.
{"formula": "Sr2Ni3PtGe4", "space_group": "P-4m2", "property": "Bader charges", "method": {"name": "r²SCAN, with Bader's analysis of the density", "program": "our DFT code", "known_error": "In our tests on over 100 crystals, our DFT code's and VASP's mean charges of an element differed by 0.01 e in the median, and by about 0.3 e at most, in perchlorates, where our DFT code's match a calculation with all the electrons."}, "notes": ["Sites are numbered by element in the order of the structure's list, and are given only where an element's atoms differ by 0.05 e or more.", "A Bader charge is not an oxidation state: in a salt it's usually smaller, and in an alloy it also counts how the atoms share the space.", "Our own script averages the atoms' charges, and gives any maximum of the density on a bond between two like atoms of a non-metal or metalloid to those atoms.", "Electrons between the atoms, as in an electride, count as an atom's unless the density has a maximum there.", "The values leave out spin–orbit coupling."], "structure": {"cell": {"a": 4.217, "c": 9.997}, "sites": [["Sr", "2g", 0, 0.5, 0.2551], ["Ni", "1a", 0, 0, 0], ["Ni", "2g", 0, 0.5, 0.6198], ["Pt", "1b", 0.5, 0.5, 0], ["Ge", "1c", 0.5, 0.5, 0.5], ["Ge", "1d", 0, 0, 0.5], ["Ge", "2g", 0, 0.5, 0.868]], "relaxed_in": "r²SCAN", "starting_structure": "a calculated one from the Alexandria database"}, "values": {"mean_charges_e": {"Sr": 1.37, "Ni": -0.34, "Pt": -1.03, "Ge": -0.17}, "charges_of_unlike_sites_e": {"Ni1": -0.12, "Ni2": -0.45, "Ge1": -0.23, "Ge2": -0.22, "Ge3": -0.12}, "mean_basin_volumes_Å3": {"Sr": 17.1, "Ni": 15.4, "Pt": 22.9, "Ge": 18.6}}, "ground_state": {"method": "r²SCAN", "program": "our DFT code", "energy_above_hull_meV_per_atom": 49, "magnetic_order": "none"}, "run_times": {"this_property": ["Our DFT code, r²SCAN single point with Bader charges (10 atoms, 486 k-points): 47 s on 4 vCPUs (AMD EPYC)."]}}